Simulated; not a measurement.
{"formula": "Cs3UF6", "space_group": "C2/m", "property": "magnetic ground state among collinear orders", "method": {"name": "r²SCAN+U (U = 1 eV on uranium)", "program": "dft", "known_error": "On oxides and halides of Ce and uranium we have tested it on only two measured magnets, which are too few to give its error."}, "notes": ["The moments are spins alone, and a site's is that within a sphere whose radius is about 0.4 of its atom's shortest bond.", "The values with spin–orbit coupling rest on a further run, with no atom moved and the spins started along c. All the others leave it out. A small change in an actinide's spin doesn't show that the coupling matters little.", "The moments on uranium are the spins alone, without the orbital moment, which opposes the spin and is usually as large or larger. The real moments on uranium, and their order, may be quite different, or they may vanish.", "The ground state's two gaps alone don't show whether spin–orbit coupling has inverted the bands.", "In our tests on UO₂, CeO₂ and CeF₃, the gap in r²SCAN+U was about 1 to 3 eV too narrow (against the measured gaps in Chen and Kaltsoyannis, J. Phys. Chem. C 126, 11426, 2022; Lukens et al., Chemical Science, 2023; and Itoh et al., Journal of Luminescence, 2009).", "With spin–orbit coupling a gap in r²SCAN+U is usually too narrow, unless the bands are inverted, so it needn't be nearer the real one than the gap without."], "caution": "Some of these results are doubtful; see the notes after them.", "values": {"magnetic_order": "ferromagnetic", "kind_of_order_is_decided_in_this_method": false, "net_moment_μB_per_formula_unit": 3.0, "magnetisation_T": 0.14, "site_moments_μB": {"U": 2.48}, "with_spin_orbit": {"sizes_of_spin_moments_μB": {"U": 2.38}, "net_spin_moment_μB_per_formula_unit": 2.9}, "without_it_on_the_same_k_points": {"sizes_of_spin_moments_μB": {"U": 2.48}, "net_spin_moment_μB_per_formula_unit": 3.0}}, "structure": {"cell": {"a": 12.098, "b": 7.026, "c": 7.231, "beta": 123.91}, "sites": [["Cs", "2a", 0, 0, 0], ["Cs", "4i", 0.2456, 0, 0.7276], ["U", "2d", 0, 0.5, 0.5], ["F", "4i", 0.2879, 0, 0.1717], ["F", "8j", 0.0701, 0.2698, 0.3551]], "relaxed_in": "r²SCAN+U (U = 1 eV on uranium)", "starting_structure": "a calculated one from the Alexandria database"}, "ground_state": {"method": "r²SCAN+U", "program": "dft", "energy_above_hull_meV_per_atom": 19}, "notes_on_the_results": {"notes": ["The lowest orders that were compared lie within 1 meV per magnetic atom of each other, so in this method the crystal would order only below about 10 K, if at all, unless other pairs of spins couple more strongly.", "The magnetic order is undecided, since the lowest states are too close to rank with confidence. One of them has opposed spins and no net moment, and the values are for another.", "This is the lowest state found from seven collinear starts. With the full k-points, and relaxed only where that promised a gain, the best other state, in which the share of U–U pairs that are opposed is all at 6.99 Å and 1/3 at 7.24 Å, lies within 0.1 meV per U of it.", "The electrons with a U may settle in several states, and this is the lowest that a search found in this cell."]}}